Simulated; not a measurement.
{"series": "Responses to fields and strains: HfO2 with 6 X on cation sites and 3 anion vacancies, in a cell of 32 formula units, stress-free", "what_changes": "the element X", "about": "These values are gathered from the members' own records, and the series may have further members that aren't given here. A pair of members is compared in the methods that have both. The methods disagree on it if two put it in opposite orders, each by more than any stated margin, and it's otherwise too close to tell if one is within that margin. Signs are counted likewise. A percentage is null where the mean size is within the margin. Agreement between methods doesn't show that they're right.", "quantities": [{"quantity": "the polar phase's mean static permittivity", "methods_and_checks": ["DFT, for one domain at 0 K, from structures that the learned potential PET-MAD proposed. Each functional has its own relaxations. Against measurements, the static permittivity of stress-free cells in r²SCAN+rVV10 had errors of −31 to +145% (8 values) in HfO2 and its alloys and −11 to +27% (6 values) in ZrO2 and its alloys."], "members": [{"member": "Al", "note": "In every method the polar cell lies 27 to 30% of the way from the pure phase to the monoclinic phase or the tetragonal phase, so its piezoelectric constants can be far from an undistorted one's. In r²SCAN the polar cell would deform if it were wholly free, so its permittivity is only that of a held cell.", "r²SCAN+rVV10": 25.7, "PBEsol": 26.9, "LDA": 25.5}, {"member": "Y", "note": "In every method the polar cell lies 40 to 42% of the way from the pure phase to the tetragonal phase, so its piezoelectric constants can be far from an undistorted one's.", "r²SCAN+rVV10": 24.3, "r²SCAN": 24.5, "PBEsol": 27.2, "HSE06": 24.0}, {"member": "La", "note": "In every method the polar cell lies 28 to 36% of the way from the pure phase to another polar variant or the tetragonal phase, so its piezoelectric constants can be far from an undistorted one's.", "r²SCAN+rVV10": 23.4, "r²SCAN": 24.0, "PBEsol": 24.3, "LDA": 23.0, "HSE06": 22.7}, {"member": "Ga", "r²SCAN+rVV10": 21.0, "r²SCAN": 21.7, "PBEsol": 22.6, "LDA": 21.5, "HSE06": 21.4}, {"member": "Sc", "note": "In every method the polar cell lies 28 to 39% of the way from the pure phase to the tetragonal phase, so its piezoelectric constants can be far from an undistorted one's. Of two searches for the stress-free polar phase, before any neutral vacancy was added, the less distorted cell was kept, which lay 29% of the way to another phase or variant. The other, at 36%, was 6 meV per formula unit lower in r²SCAN+rVV10.", "r²SCAN+rVV10": 26.0, "r²SCAN": 25.2, "PBEsol": 26.9, "LDA": 38.0, "HSE06": 25.0}, {"member": "B", "note": "No value in r²SCAN+rVV10. It relaxed to a structure nearer to the Pbcn phase."}, {"member": "In", "note": "In r²SCAN, LDA and HSE06 the polar cell lies 25 to 27% of the way from the pure phase to the tetragonal phase, so its piezoelectric constants can be far from an undistorted one's.", "r²SCAN+rVV10": 23.1, "r²SCAN": 23.2, "PBEsol": 24.4, "LDA": 25.7, "HSE06": 23.0}, {"member": "Nd", "note": "In every method the polar cell lies 30 to 34% of the way from the pure phase to the tetragonal phase, so its piezoelectric constants can be far from an undistorted one's.", "r²SCAN+rVV10": 22.9, "r²SCAN": 23.9, "PBEsol": 24.5, "LDA": 22.9, "HSE06": 23.2}, {"member": "Sm", "note": "In every method the polar cell lies 35 to 39% of the way from the pure phase to the tetragonal phase, so its piezoelectric constants can be far from an undistorted one's.", "r²SCAN+rVV10": 23.8, "r²SCAN": 24.9, "PBEsol": 25.8, "LDA": 24.7, "HSE06": 24.4}, {"member": "Dy", "note": "In every method the polar cell lies 39 to 41% of the way from the pure phase to the tetragonal phase, so its piezoelectric constants can be far from an undistorted one's.", "r²SCAN+rVV10": 24.3, "r²SCAN": 24.8, "PBEsol": 26.9, "HSE06": 24.1}, {"member": "Er", "note": "In every method the polar cell lies 40 to 42% of the way from the pure phase to the tetragonal phase, so its piezoelectric constants can be far from an undistorted one's. The polar phase's ions don't respond linearly to fields of ±1 MV/cm in r²SCAN+rVV10, so its linear values may hold only for much smaller ones.", "r²SCAN+rVV10": 25.0, "r²SCAN": 24.8, "PBEsol": 28.1, "HSE06": 24.1}, {"member": "Yb", "note": "In every method the polar cell lies 38 to 40% of the way from the pure phase to the tetragonal phase, so its piezoelectric constants can be far from an undistorted one's. Of two searches for the stress-free polar phase, before any neutral vacancy was added, the less distorted cell was kept, which lay 39% of the way to another phase or variant. The other, at 45%, was 20 meV per formula unit lower in r²SCAN+rVV10.", "r²SCAN+rVV10": 23.9, "r²SCAN": 23.5, "PBEsol": 25.2, "HSE06": 22.7}, {"member": "Lu", "note": "In every method the polar cell lies 38 to 39% of the way from the pure phase to the tetragonal phase, so its piezoelectric constants can be far from an undistorted one's. Of two searches for the stress-free polar phase, before any neutral vacancy was added, the less distorted cell was kept, which lay 39% of the way to another phase or variant. The other, at 44%, was 16 meV per formula unit lower in r²SCAN+rVV10.", "r²SCAN+rVV10": 23.8, "r²SCAN": 23.6, "PBEsol": 25.1, "HSE06": 22.7}, {"member": "Sb", "r²SCAN+rVV10": 23.8, "r²SCAN": 24.6, "PBEsol": 25.6, "LDA": 24.1, "HSE06": 23.9}, {"member": "Cr", "r²SCAN+rVV10": 21.6, "r²SCAN": 22.3, "PBEsol": 22.4, "LDA": 21.5, "HSE06": 20.9}, {"member": "Fe", "note": "Its own record lists a doubt. In PBEsol the polar phase's gap is under 0.6 eV, where a functional's error in the gap can weigh heavily on the responses.", "r²SCAN+rVV10": 23.9, "r²SCAN": 24.1, "PBEsol": 25.8, "HSE06": 23.0}, {"member": "Pr", "note": "In every method the polar cell lies 29 to 33% of the way from the pure phase to the tetragonal phase, so its piezoelectric constants can be far from an undistorted one's.", "r²SCAN+rVV10": 22.9, "r²SCAN": 24.0, "PBEsol": 24.5, "LDA": 22.9, "HSE06": 23.3}, {"member": "Eu", "note": "In every method the polar cell lies 34% of the way from the pure phase to the antipolar phase, so its piezoelectric constants can be far from an undistorted one's. Of two searches for the stress-free polar phase, before any neutral vacancy was added, the less distorted cell was kept, which lay 34% of the way to another phase or variant. The other, at 36%, was 34 meV per formula unit lower in r²SCAN+rVV10.", "r²SCAN+rVV10": 25.1, "r²SCAN": 30.1, "PBEsol": 26.0, "LDA": 24.4, "HSE06": 25.5}, {"member": "Tb", "note": "In every method the polar cell lies 37% of the way from the pure phase to the antipolar phase, so its piezoelectric constants can be far from an undistorted one's.", "r²SCAN+rVV10": 24.1, "r²SCAN": 24.6}, {"member": "Ho", "note": "In every method the polar cell lies 40 to 42% of the way from the pure phase to the tetragonal phase, so its piezoelectric constants can be far from an undistorted one's.", "r²SCAN+rVV10": 24.6, "r²SCAN": 24.8, "PBEsol": 27.4, "HSE06": 24.1}]}, {"quantity": "the polar phase's e33, in C/m²", "methods_and_checks": ["DFT, for one domain at 0 K, from structures that the learned potential PET-MAD proposed. Each functional has its own relaxations. Signs are for an axis along the polarisation, as counted from the fluorite structure. This quantity wasn't checked against measurements in HfO2 or ZrO2."], "members": [{"member": "Al", "note": "In every method the polar cell lies 27 to 30% of the way from the pure phase to the monoclinic phase or the tetragonal phase, so its piezoelectric constants can be far from an undistorted one's. In r²SCAN the polar cell would deform if it were wholly free.", "PBEsol": -2.16, "LDA": -2.03}, {"member": "Y", "note": "In every method the polar cell lies 40 to 42% of the way from the pure phase to the tetragonal phase, so its piezoelectric constants can be far from an undistorted one's.", "r²SCAN": -0.11, "PBEsol": 0.11}, {"member": "La", "note": "In every method the polar cell lies 28 to 36% of the way from the pure phase to another polar variant or the tetragonal phase, so its piezoelectric constants can be far from an undistorted one's.", "HSE06": -0.83}, {"member": "Ga", "r²SCAN": -1.39, "PBEsol": -1.36, "LDA": -1.42, "HSE06": -1.57}, {"member": "Sc", "note": "In every method the polar cell lies 28 to 39% of the way from the pure phase to the tetragonal phase, so its piezoelectric constants can be far from an undistorted one's. Of two searches for the stress-free polar phase, before any neutral vacancy was added, the less distorted cell was kept, which lay 29% of the way to another phase or variant. The other, at 36%, was 6 meV per formula unit lower in r²SCAN+rVV10.", "r²SCAN": 0.28, "PBEsol": 0.54, "LDA": 1.97, "HSE06": 0.26}, {"member": "B", "note": "No value in r²SCAN+rVV10. It relaxed to a structure nearer to the Pbcn phase."}, {"member": "In", "note": "In r²SCAN, LDA and HSE06 the polar cell lies 25 to 27% of the way from the pure phase to the tetragonal phase, so its piezoelectric constants can be far from an undistorted one's.", "r²SCAN": 0.05, "PBEsol": 0.11, "LDA": 0.58, "HSE06": 0.09}, {"member": "Nd", "note": "In every method the polar cell lies 30 to 34% of the way from the pure phase to the tetragonal phase, so its piezoelectric constants can be far from an undistorted one's.", "r²SCAN": -0.73, "PBEsol": -0.76, "LDA": -0.83, "HSE06": -0.73}, {"member": "Sm", "note": "In every method the polar cell lies 35 to 39% of the way from the pure phase to the tetragonal phase, so its piezoelectric constants can be far from an undistorted one's.", "r²SCAN": -0.54, "PBEsol": -0.56, "HSE06": -0.52}, {"member": "Dy", "note": "In every method the polar cell lies 39 to 41% of the way from the pure phase to the tetragonal phase, so its piezoelectric constants can be far from an undistorted one's.", "r²SCAN": -0.22, "PBEsol": -0.1, "HSE06": -0.19}, {"member": "Er", "note": "In every method the polar cell lies 40 to 42% of the way from the pure phase to the tetragonal phase, so its piezoelectric constants can be far from an undistorted one's. The polar phase's ions don't respond linearly to fields of ±1 MV/cm in r²SCAN+rVV10, so its linear values may hold only for much smaller ones.", "r²SCAN": -0.05, "PBEsol": 0.27, "HSE06": -0.01}, {"member": "Yb", "note": "In every method the polar cell lies 38 to 40% of the way from the pure phase to the tetragonal phase, so its piezoelectric constants can be far from an undistorted one's. Of two searches for the stress-free polar phase, before any neutral vacancy was added, the less distorted cell was kept, which lay 39% of the way to another phase or variant. The other, at 45%, was 20 meV per formula unit lower in r²SCAN+rVV10.", "r²SCAN": 0.15, "PBEsol": 0.25, "HSE06": 0.2}, {"member": "Lu", "note": "In every method the polar cell lies 38 to 39% of the way from the pure phase to the tetragonal phase, so its piezoelectric constants can be far from an undistorted one's. Of two searches for the stress-free polar phase, before any neutral vacancy was added, the less distorted cell was kept, which lay 39% of the way to another phase or variant. The other, at 44%, was 16 meV per formula unit lower in r²SCAN+rVV10.", "r²SCAN": 0.15, "PBEsol": 0.19, "HSE06": 0.19}, {"member": "Sb", "r²SCAN": -1.07, "PBEsol": -1.18, "LDA": -1.08, "HSE06": -0.91}, {"member": "Cr", "r²SCAN": -1.72, "LDA": -1.46, "HSE06": -1.89}, {"member": "Fe", "note": "Its own record lists a doubt. In PBEsol the polar phase's gap is under 0.6 eV, where a functional's error in the gap can weigh heavily on the responses.", "HSE06": -1.33}, {"member": "Pr", "note": "In every method the polar cell lies 29 to 33% of the way from the pure phase to the tetragonal phase, so its piezoelectric constants can be far from an undistorted one's.", "PBEsol": -0.79, "LDA": -0.86}, {"member": "Eu", "note": "In every method the polar cell lies 34% of the way from the pure phase to the antipolar phase, so its piezoelectric constants can be far from an undistorted one's. Of two searches for the stress-free polar phase, before any neutral vacancy was added, the less distorted cell was kept, which lay 34% of the way to another phase or variant. The other, at 36%, was 34 meV per formula unit lower in r²SCAN+rVV10.", "r²SCAN": -1.75, "PBEsol": -1.11, "LDA": -1.31, "HSE06": -0.99}, {"member": "Tb", "note": "In every method the polar cell lies 37% of the way from the pure phase to the antipolar phase, so its piezoelectric constants can be far from an undistorted one's.", "r²SCAN": -0.76}, {"member": "Ho", "note": "In every method the polar cell lies 40 to 42% of the way from the pure phase to the tetragonal phase, so its piezoelectric constants can be far from an undistorted one's.", "r²SCAN": -0.13, "HSE06": -0.1}]}, {"quantity": "the polar phase's d33 with its plane clamped, in pm/V", "methods_and_checks": ["DFT, for one domain at 0 K, from structures that the learned potential PET-MAD proposed. Each functional has its own relaxations. Signs are for an axis along the polarisation, as counted from the fluorite structure. This quantity wasn't checked against measurements in HfO2 or ZrO2."], "members": [{"member": "Al", "note": "In every method the polar cell lies 27 to 30% of the way from the pure phase to the monoclinic phase or the tetragonal phase, so its piezoelectric constants can be far from an undistorted one's. In r²SCAN the polar cell would deform if it were wholly free. The polar phase's softest strain has a modulus of 17 GPa in r²SCAN+rVV10, 15 GPa in PBEsol and 20 GPa in LDA, so the constants d that involve it are uncertain.", "PBEsol": -14.86, "LDA": -8.33}, {"member": "Y", "note": "In every method the polar cell lies 40 to 42% of the way from the pure phase to the tetragonal phase, so its piezoelectric constants can be far from an undistorted one's.", "r²SCAN": -0.29, "PBEsol": 0.27}, {"member": "La", "note": "In every method the polar cell lies 28 to 36% of the way from the pure phase to another polar variant or the tetragonal phase, so its piezoelectric constants can be far from an undistorted one's.", "r²SCAN": -2.65, "PBEsol": -2.4, "LDA": -2.18, "HSE06": -2.44}, {"member": "Ga", "r²SCAN": -4.51, "PBEsol": -4.67, "LDA": -4.66, "HSE06": -5.06}, {"member": "Sc", "note": "In every method the polar cell lies 28 to 39% of the way from the pure phase to the tetragonal phase, so its piezoelectric constants can be far from an undistorted one's. Of two searches for the stress-free polar phase, before any neutral vacancy was added, the less distorted cell was kept, which lay 29% of the way to another phase or variant. The other, at 36%, was 6 meV per formula unit lower in r²SCAN+rVV10.", "PBEsol": 1.42, "LDA": 4.83, "HSE06": 0.6}, {"member": "B", "note": "No value in r²SCAN+rVV10. It relaxed to a structure nearer to the Pbcn phase."}, {"member": "In", "note": "In r²SCAN, LDA and HSE06 the polar cell lies 25 to 27% of the way from the pure phase to the tetragonal phase, so its piezoelectric constants can be far from an undistorted one's.", "r²SCAN": 0.22, "PBEsol": 0.49, "LDA": 2.24, "HSE06": 0.35}, {"member": "Nd", "note": "In every method the polar cell lies 30 to 34% of the way from the pure phase to the tetragonal phase, so its piezoelectric constants can be far from an undistorted one's.", "r²SCAN": -2.1, "PBEsol": -2.25, "LDA": -2.33, "HSE06": -2.05}, {"member": "Sm", "note": "In every method the polar cell lies 35 to 39% of the way from the pure phase to the tetragonal phase, so its piezoelectric constants can be far from an undistorted one's.", "r²SCAN": -1.47, "PBEsol": -1.55, "LDA": -2.03}, {"member": "Dy", "note": "In every method the polar cell lies 39 to 41% of the way from the pure phase to the tetragonal phase, so its piezoelectric constants can be far from an undistorted one's.", "r²SCAN": -0.57, "PBEsol": -0.28, "HSE06": -0.48}, {"member": "Er", "note": "In every method the polar cell lies 40 to 42% of the way from the pure phase to the tetragonal phase, so its piezoelectric constants can be far from an undistorted one's. The polar phase's ions don't respond linearly to fields of ±1 MV/cm in r²SCAN+rVV10, so its linear values may hold only for much smaller ones.", "r²SCAN": -0.13, "PBEsol": 0.71}, {"member": "Yb", "note": "In every method the polar cell lies 38 to 40% of the way from the pure phase to the tetragonal phase, so its piezoelectric constants can be far from an undistorted one's. Of two searches for the stress-free polar phase, before any neutral vacancy was added, the less distorted cell was kept, which lay 39% of the way to another phase or variant. The other, at 45%, was 20 meV per formula unit lower in r²SCAN+rVV10.", "r²SCAN": 0.48, "PBEsol": 0.91, "HSE06": 0.63}, {"member": "Lu", "note": "In every method the polar cell lies 38 to 39% of the way from the pure phase to the tetragonal phase, so its piezoelectric constants can be far from an undistorted one's. Of two searches for the stress-free polar phase, before any neutral vacancy was added, the less distorted cell was kept, which lay 39% of the way to another phase or variant. The other, at 44%, was 16 meV per formula unit lower in r²SCAN+rVV10.", "r²SCAN": 0.49, "PBEsol": 0.74, "HSE06": 0.6}, {"member": "Sb", "r²SCAN": -4.26, "PBEsol": -4.95, "LDA": -3.53, "HSE06": -3.1}, {"member": "Cr", "note": "Its own record lists a doubt. The polar phase's softest strain has a modulus of 41 GPa in r²SCAN+rVV10, 37 GPa in r²SCAN, 40 GPa in PBEsol, 39 GPa in LDA and 23 GPa in HSE06, so the constants d that involve it are uncertain.", "r²SCAN": -6.63, "PBEsol": -5.17, "LDA": -4.76, "HSE06": -7.71}, {"member": "Fe", "note": "Its own record lists a doubt. In PBEsol the polar phase's gap is under 0.6 eV, where a functional's error in the gap can weigh heavily on the responses.", "r²SCAN": -4.19, "PBEsol": -4.49, "HSE06": -3.99}, {"member": "Pr", "note": "In every method the polar cell lies 29 to 33% of the way from the pure phase to the tetragonal phase, so its piezoelectric constants can be far from an undistorted one's.", "PBEsol": -2.35, "LDA": -2.45, "HSE06": -2.18}, {"member": "Eu", "note": "In every method the polar cell lies 34% of the way from the pure phase to the antipolar phase, so its piezoelectric constants can be far from an undistorted one's. Of two searches for the stress-free polar phase, before any neutral vacancy was added, the less distorted cell was kept, which lay 34% of the way to another phase or variant. The other, at 36%, was 34 meV per formula unit lower in r²SCAN+rVV10.", "r²SCAN": -6.13, "PBEsol": -3.29, "LDA": -3.76, "HSE06": -2.74}, {"member": "Tb", "note": "In every method the polar cell lies 37% of the way from the pure phase to the antipolar phase, so its piezoelectric constants can be far from an undistorted one's.", "r²SCAN": -2.09}, {"member": "Ho", "note": "In every method the polar cell lies 40 to 42% of the way from the pure phase to the tetragonal phase, so its piezoelectric constants can be far from an undistorted one's.", "r²SCAN": -0.35, "PBEsol": 0.15, "HSE06": -0.25}]}, {"quantity": "the tetragonal phase's mean static permittivity", "methods_and_checks": ["DFT, for one domain at 0 K, from structures that the learned potential PET-MAD proposed. Each functional has its own relaxations. Against measurements, the static permittivity of stress-free cells in r²SCAN+rVV10 had errors of −31 to +145% (8 values) in HfO2 and its alloys and −11 to +27% (6 values) in ZrO2 and its alloys."], "members": [{"member": "Al", "note": "In every method the tetragonal cell has distorted with the cell's own period, and only 55% of the Hf and Zr that could have eight bonds keep them. That can halve its permittivity.", "r²SCAN+rVV10": 23.4, "r²SCAN": 24.0, "PBEsol": 24.6, "LDA": 24.1, "HSE06": 23.3}, {"member": "Y", "note": "In r²SCAN+rVV10 it's nearer to the cubic phase than to the tetragonal one. In every method the tetragonal cell has distorted with the cell's own period, and only 43 to 49% of the Hf and Zr that could have eight bonds keep them. That can halve its permittivity. The tetragonal phase's ions don't respond linearly to fields of ±1 MV/cm in r²SCAN+rVV10, so its linear values may hold only for much smaller ones.", "r²SCAN+rVV10": 29.0, "r²SCAN": 28.9, "PBEsol": 31.5, "LDA": 29.4, "HSE06": 28.3}, {"member": "La", "note": "No value in r²SCAN+rVV10. It distorted past our own limits for counting it as that phase."}, {"member": "Ga", "note": "In every method the tetragonal cell has distorted with the cell's own period, and only 68% of the Hf and Zr that could have eight bonds keep them. That can halve its permittivity.", "r²SCAN+rVV10": 22.7, "r²SCAN": 23.4, "PBEsol": 24.3, "LDA": 23.1, "HSE06": 22.7}, {"member": "Sc", "note": "In r²SCAN+rVV10 it's nearer to the cubic phase than to the tetragonal one. In every method the tetragonal cell has distorted with the cell's own period, and only 25 to 43% of the Hf and Zr that could have eight bonds keep them. That can halve its permittivity.", "r²SCAN+rVV10": 23.6, "r²SCAN": 24.4, "PBEsol": 25.2, "LDA": 24.5, "HSE06": 23.3}, {"member": "B", "note": "No value in r²SCAN+rVV10. It distorted past our own limits for counting it as that phase."}, {"member": "In", "note": "In every method the tetragonal cell has distorted with the cell's own period, and only 43% of the Hf and Zr that could have eight bonds keep them. That can halve its permittivity.", "r²SCAN+rVV10": 23.2, "r²SCAN": 24.3, "PBEsol": 25.1, "LDA": 23.5, "HSE06": 23.5}, {"member": "Nd", "note": "In r²SCAN+rVV10 it's nearer to the cubic phase than to the tetragonal one. In every method the tetragonal cell has distorted with the cell's own period, and only 31 to 37% of the Hf and Zr that could have eight bonds keep them. That can halve its permittivity.", "r²SCAN+rVV10": 29.1, "r²SCAN": 28.4, "PBEsol": 31.7, "LDA": 28.2, "HSE06": 27.6}, {"member": "Sm", "note": "In r²SCAN+rVV10 it's nearer to the cubic phase than to the tetragonal one. In every method the tetragonal cell has distorted with the cell's own period, and only 25 to 37% of the Hf and Zr that could have eight bonds keep them. That can halve its permittivity. In r²SCAN+rVV10 the tetragonal cell would deform if it were wholly free, so its permittivity is only that of a held cell. The other methods weren't tested for that.", "PBEsol": 32.0, "LDA": 26.7, "HSE06": 28.8}, {"member": "Dy", "note": "In r²SCAN+rVV10 it's nearer to the cubic phase than to the tetragonal one. In every method the tetragonal cell has distorted with the cell's own period, and only 43 to 49% of the Hf and Zr that could have eight bonds keep them. That can halve its permittivity.", "r²SCAN+rVV10": 28.7, "r²SCAN": 29.4, "PBEsol": 30.6, "LDA": 30.5, "HSE06": 27.9}, {"member": "Er", "note": "In r²SCAN+rVV10 it's nearer to the cubic phase than to the tetragonal one. In every method the tetragonal cell has distorted with the cell's own period, and only 43 to 49% of the Hf and Zr that could have eight bonds keep them. That can halve its permittivity. In r²SCAN+rVV10 the tetragonal cell would deform if it were wholly free, so its permittivity is only that of a held cell. The other methods weren't tested for that.", "PBEsol": 39.7, "HSE06": 28.5}, {"member": "Yb", "note": "In r²SCAN+rVV10 it's nearer to the cubic phase than to the tetragonal one. In every method the tetragonal cell has distorted with the cell's own period, and only 49 to 62% of the Hf and Zr that could have eight bonds keep them. That can halve its permittivity.", "r²SCAN+rVV10": 26.8, "r²SCAN": 28.5, "PBEsol": 28.6, "LDA": 26.9, "HSE06": 27.5}, {"member": "Lu", "note": "In r²SCAN+rVV10 it's nearer to the cubic phase than to the tetragonal one. In every method the tetragonal cell has distorted with the cell's own period, and only 49 to 62% of the Hf and Zr that could have eight bonds keep them. That can halve its permittivity.", "r²SCAN+rVV10": 26.5, "r²SCAN": 27.9, "PBEsol": 28.2, "LDA": 26.8, "HSE06": 26.8}, {"member": "Sb", "note": "In every method the tetragonal cell has distorted with the cell's own period, and only 43 to 49% of the Hf and Zr that could have eight bonds keep them. That can halve its permittivity.", "r²SCAN+rVV10": 28.7, "r²SCAN": 29.0, "PBEsol": 30.5, "LDA": 29.5, "HSE06": 27.0}, {"member": "Cr", "note": "In every method the tetragonal cell has distorted with the cell's own period, and only 43 to 62% of the Hf and Zr that could have eight bonds keep them. That can halve its permittivity.", "r²SCAN+rVV10": 23.7, "r²SCAN": 24.1, "LDA": 30.3, "HSE06": 22.8}, {"member": "Fe", "note": "In every method the tetragonal cell has distorted with the cell's own period, and only 37 to 43% of the Hf and Zr that could have eight bonds keep them. That can halve its permittivity. In PBEsol the tetragonal phase's gap is under 0.6 eV, where a functional's error in the gap can weigh heavily on the responses.", "r²SCAN+rVV10": 29.0, "r²SCAN": 39.9, "PBEsol": 34.8, "HSE06": 27.8}, {"member": "Pr", "note": "In r²SCAN+rVV10 it's nearer to the cubic phase than to the tetragonal one. In every method the tetragonal cell has distorted with the cell's own period, and only 25 to 31% of the Hf and Zr that could have eight bonds keep them. That can halve its permittivity.", "r²SCAN+rVV10": 28.3, "r²SCAN": 28.0, "PBEsol": 30.4, "LDA": 28.4, "HSE06": 27.0}, {"member": "Eu", "note": "In r²SCAN+rVV10 it's nearer to the cubic phase than to the tetragonal one. In every method the tetragonal cell has distorted with the cell's own period, and only 18 to 31% of the Hf and Zr that could have eight bonds keep them. That can halve its permittivity. The tetragonal phase's atoms moved further after its cell was relaxed, which leaves a stress of 0.4 GPa in r²SCAN+rVV10.", "r²SCAN+rVV10": 25.3, "PBEsol": 27.1, "LDA": 24.8, "HSE06": 25.4}, {"member": "Tb", "note": "In r²SCAN+rVV10 it's nearer to the cubic phase than to the tetragonal one. In every method the tetragonal cell has distorted with the cell's own period, and only 31 to 43% of the Hf and Zr that could have eight bonds keep them. That can halve its permittivity. The tetragonal phase's ions don't respond linearly to fields of ±1 MV/cm in r²SCAN+rVV10, so its linear values may hold only for much smaller ones.", "r²SCAN+rVV10": 30.4, "r²SCAN": 53.8, "LDA": 27.8, "HSE06": 37.2}, {"member": "Ho", "note": "In r²SCAN+rVV10 it's nearer to the cubic phase than to the tetragonal one. In every method the tetragonal cell has distorted with the cell's own period, and only 43 to 49% of the Hf and Zr that could have eight bonds keep them. That can halve its permittivity. The tetragonal phase's ions don't respond linearly to fields of ±1 MV/cm in r²SCAN+rVV10, so its linear values may hold only for much smaller ones.", "r²SCAN+rVV10": 28.8, "r²SCAN": 29.2, "PBEsol": 31.2, "HSE06": 27.9}]}, {"quantity": "the monoclinic phase's mean static permittivity", "methods_and_checks": ["DFT, for one domain at 0 K, from structures that the learned potential PET-MAD proposed. Each functional has its own relaxations. Against measurements, the static permittivity of stress-free cells in r²SCAN+rVV10 had errors of −31 to +145% (8 values) in HfO2 and its alloys and −11 to +27% (6 values) in ZrO2 and its alloys."], "members": [{"member": "Al", "r²SCAN+rVV10": 16.4, "r²SCAN": 16.7, "PBEsol": 17.1, "LDA": 16.3, "HSE06": 16.2}, {"member": "Y", "r²SCAN+rVV10": 16.6, "r²SCAN": 17.0, "PBEsol": 17.5, "LDA": 16.7, "HSE06": 16.4}, {"member": "La", "r²SCAN+rVV10": 19.1, "r²SCAN": 19.4, "PBEsol": 19.8, "LDA": 19.0, "HSE06": 18.6}, {"member": "Ga", "r²SCAN+rVV10": 16.6, "r²SCAN": 16.9, "PBEsol": 17.4, "LDA": 16.8, "HSE06": 16.3}, {"member": "Sc", "r²SCAN+rVV10": 16.4, "r²SCAN": 16.8, "PBEsol": 17.4, "LDA": 16.6, "HSE06": 16.1}, {"member": "B", "note": "No value in r²SCAN+rVV10. It distorted past our own limits for counting it as that phase."}, {"member": "In", "r²SCAN+rVV10": 16.1, "r²SCAN": 16.4, "PBEsol": 17.1, "LDA": 16.3, "HSE06": 15.9}, {"member": "Nd", "r²SCAN+rVV10": 18.5, "r²SCAN": 18.7, "PBEsol": 19.2, "LDA": 18.4, "HSE06": 17.9}, {"member": "Sm", "r²SCAN+rVV10": 17.3, "r²SCAN": 17.8, "PBEsol": 18.1, "LDA": 17.2, "HSE06": 17.1}, {"member": "Dy", "r²SCAN+rVV10": 16.7, "r²SCAN": 17.2, "PBEsol": 17.6, "LDA": 16.8, "HSE06": 16.6}, {"member": "Er", "r²SCAN+rVV10": 16.5, "r²SCAN": 16.9, "PBEsol": 17.4, "LDA": 16.7, "HSE06": 16.3}, {"member": "Yb", "r²SCAN+rVV10": 16.4, "r²SCAN": 16.7, "PBEsol": 17.2, "LDA": 16.5, "HSE06": 16.1}, {"member": "Lu", "r²SCAN+rVV10": 16.3, "r²SCAN": 16.6, "PBEsol": 17.1, "LDA": 16.4, "HSE06": 16.0}, {"member": "Sb", "r²SCAN+rVV10": 20.6, "r²SCAN": 21.1, "PBEsol": 21.7, "LDA": 20.4, "HSE06": 20.2}, {"member": "Cr", "note": "Its own record lists a doubt. In LDA the monoclinic phase's gap is under 0.6 eV, where a functional's error in the gap can weigh heavily on the responses.", "r²SCAN+rVV10": 16.7, "r²SCAN": 17.2, "PBEsol": 18.2, "LDA": 17.6, "HSE06": 16.4}, {"member": "Fe", "note": "Its own record lists a doubt. In PBEsol the monoclinic phase's gap is under 0.6 eV, where a functional's error in the gap can weigh heavily on the responses. In the monoclinic phase the DFT code warned of lower_energy_magnetic_state.", "r²SCAN+rVV10": 18.0, "r²SCAN": 18.2, "PBEsol": 19.4, "HSE06": 17.3}, {"member": "Pr", "r²SCAN+rVV10": 18.6, "r²SCAN": 18.9, "PBEsol": 19.3, "LDA": 18.5, "HSE06": 18.1}, {"member": "Eu", "r²SCAN+rVV10": 17.2, "r²SCAN": 17.6, "PBEsol": 18.0, "LDA": 17.1, "HSE06": 17.0}, {"member": "Tb", "r²SCAN+rVV10": 16.9, "r²SCAN": 17.3, "PBEsol": 17.7, "LDA": 16.9, "HSE06": 16.7}, {"member": "Ho", "r²SCAN+rVV10": 16.6, "r²SCAN": 17.1, "PBEsol": 17.5, "LDA": 16.7, "HSE06": 16.5}], "agreement": {"margin": 0.2, "all methods": {"on_each_member's_sign": {"agree": 19, "disagree": 0}, "on_each_pair's_order": {"agree": 117, "disagree": 3, "too_close_to_tell": 51}}, "r²SCAN against r²SCAN+rVV10": {"on_each_member's_sign": {"agree": 19, "disagree": 0}, "on_each_pair's_order": {"agree": 131, "disagree": 0, "too_close_to_tell": 40}, "mean_difference": 0.368, "mean_absolute_difference_as_percent_of_the_mean_size": 2.1, "mean_absolute_difference_in_changes_between_members_as_percent_of_their_mean_size": 9.3}, "PBEsol against r²SCAN+rVV10": {"on_each_member's_sign": {"agree": 19, "disagree": 0}, "on_each_pair's_order": {"agree": 123, "disagree": 0, "too_close_to_tell": 48}, "mean_difference": 0.905, "mean_absolute_difference_as_percent_of_the_mean_size": 5.3, "mean_absolute_difference_in_changes_between_members_as_percent_of_their_mean_size": 18.5}, "HSE06 against r²SCAN+rVV10": {"on_each_member's_sign": {"agree": 19, "disagree": 0}, "on_each_pair's_order": {"agree": 127, "disagree": 0, "too_close_to_tell": 44}, "mean_difference": -0.305, "mean_absolute_difference_as_percent_of_the_mean_size": 1.8, "mean_absolute_difference_in_changes_between_members_as_percent_of_their_mean_size": 14.6}, "LDA against r²SCAN+rVV10": {"on_each_member's_sign": {"agree": 18, "disagree": 0}, "on_each_pair's_order": {"agree": 104, "disagree": 2, "too_close_to_tell": 47}, "mean_difference": 0.0778, "mean_absolute_difference_as_percent_of_the_mean_size": 1.0, "mean_absolute_difference_in_changes_between_members_as_percent_of_their_mean_size": 19.3}}}]}